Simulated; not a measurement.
{"formula": "CuPd4Se8", "space_group": "R-3m", "property": "optical response and colour of a metal", "method": {"name": "r²SCAN", "program": "dft", "known_error": "In our tests on 21 metals, its reflectance near 633 nm missed the measured one by 4 percentage points in the median, but by 19 to 28 in copper, TiN and AuAl₂, and in an earlier test by 38 in VN."}, "notes": ["The spectrum is that of independent particles, without local fields or spin–orbit coupling. The free electrons' damping isn't calculated, but taken as 0.1 eV. The transitions between bands are smeared by 0.1 eV, and their lifetimes, which would smooth peaks and dips, are left out.", "A reflectance is a flat surface's at normal incidence, and the colour is that of its mirror reflection in daylight. They and ε are means over polarisations. The film is free-standing and has that mean ε, and the sunlight is AM1.5G. The sphere is far smaller than the wavelength, and a value for a range is a mean over photon energy.", "The lowest plasmon is taken as the first energy at which ε₁ rises through zero with an ε₂ under 2, or under 5 if that zero is sharp. The strongest peak of energy loss can lie far higher. Over 8 eV ε₁ often grazes zero, so the plasmon can be many eV wide, and another zero could have counted. Its energy hasn't been tested against measurement."], "structure": {"cell": {"a": 7.382, "c": 17.778}, "sites": [["Cu", "3a", 0, 0, 0], ["Pd", "3b", 0, 0, 0.5], ["Pd", "9d", 0.5, 0, 0.5], ["Se", "6c", 0, 0, 0.242], ["Se", "18h", 0.1602, 0.8398, 0.0893]], "relaxed_in": "r²SCAN", "starting_structure": "a calculated one from the Alexandria database"}, "values": {"unscreened_plasma_energy_of_free_electrons_eV": 3.02, "least_unscreened_plasma_energy_over_polarisations_eV": 2.69, "polarisation_of_plasmon_and_onset": "across c", "lowest_plasmon_eV": 19.14, "interband_onset_eV": null, "reflectance_percent": {"450 nm": 52, "550 nm": 57, "633 nm": 57, "650 nm": 57}, "permittivity_at_633_nm": {"ε1": -3.4, "ε2": 21}, "interband_ε2": {"0.5 eV": 34, "0.75 eV": 31, "1 eV": 16, "1.25 eV": 29, "1.5 eV": 34, "2 eV": 21, "3 eV": 8.5, "5 eV": 4.8}, "plasmonic_quality_−ε1/ε2_at_633_nm": 0.16, "colour_CIELAB": {"L*": 80, "a*": -2, "b*": 4, "C*": 5}, "sunlight_absorbed_by_an_opaque_piece_percent": 44, "daylight_through_a_10_nm_film_percent": 25, "width_of_hyperbolic_range_eV": 0.0, "absorption_of_a_small_sphere_in_water_um2_per_um3": {"400 to 700 nm": 21, "700 to 1350 nm": 4.5}, "mean_interband_ε2_from_800_to_2500_nm": 29}, "ground_state": {"method": "r²SCAN", "program": "dft", "energy_above_hull_meV_per_atom": 52, "magnetic_order": "none"}, "notes_on_the_results": {"notes": ["The free electrons' plasma energy is 3.02 eV (3.2 across c and 2.7 along c). The plasmon is given for light polarised across c, where the crystal conducts best. That polarisation's ε₁ first rises through zero at 0.39 eV, but with an ε₂ of 34 that is too damped to count as a plasmon. The lowest zero that is sharp, or has little loss, is the plasmon at 19.14 eV.", "Up to 8 eV, the mean ε₂ of the transitions between bands has local peaks of 40 at 0.6 eV, 36 at 1.4 eV and 4.9 at 4.6 eV. For light polarised across c, the ε₂ of the transitions between bands is already over 1 at 0.3 eV, the lowest energy that is looked at, so no onset is given. A clear window, in which it stays under 1 just above the plasmon, is looked for only where the plasmon lies under 5 eV.", "At 633 nm, by axis, ε is −4.9 + 24i across c and −0.38 + 16i along c. Depending on the polarisation, it reflects 61% across c and 50% along c, a contrast of 10 points by the unrounded values.", "Between 0.5 and 5 eV, a small sphere of it in water absorbs with its most prominent peak at 3.96 eV, where its cross-section for each volume is 73 μm² per μm³ and ε is −2.4 + 4.3i for the polarisation that absorbs most. The sphere's plasmon needs ε₁ near −3.5 and a small ε₂.", "From 3.66 eV to 5.21 eV, ε₁ is negative for one polarisation and positive for another, and that is the widest of several such stretches. But to count as hyperbolic it has to be larger in size than ε₂ in both, and no such range is 0.05 eV wide. Within that stretch it comes nearest at 3.95 eV, where ε is −2.4 + 4.4i across c and 1.8 + 3.1i along c."]}, "run_times": {"this_property": ["r²SCAN single point with independent-particle optics (13 atoms, 6×6×6 k-mesh, 213 bands, k·p interpolation between the k-points): 3.5 min on 4 vCPUs (Intel Xeon)."]}}